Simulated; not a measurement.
{"formula": "La3ZnAlS7", "space_group": "P6_3", "property": "surface energy and band edges", "of": {"face": "(0 0 0 1)", "terminations": ["Al, with 3 S (out of 4 S) at 0.90 Å and Zn at 2.17 Å beneath it as cut", "S (out of 4 S), with 3 La at 1.33 Å beneath it as cut"]}, "method": {"name": "r²SCAN on a slab, with HSE06 for the band edges that are marked so", "program": "dft", "known_error": "In our tests on ten faces, ionisation energies were on average 0.4 eV off in HSE06 and 0.8 in r²SCAN, and up to 1.1 and 1.7 too low (MgO), and seven faces' affinities 0.3 and 0.4 eV off on average, and up to 0.9 and 1.2; the surface energy is untested."}, "notes": ["The cut isn't flat, but goes round some atoms.", "The cut breaks 9.8 La–S (3.06 to 3.46 Å) and 2.2 Al–S (2.23 Å) bonds per nm², for the two new faces together.", "The slab's two sides differ, so its energy and stress are their means, and any pair of numbers is in the order of the terminations.", "The slab is bare and stoichiometric. A learned potential (PET-OMat) chose its cut and starting positions, from which r²SCAN relaxed it, with its middle held. A reconstruction may have been missed.", "The remaining notes are on the crystal's structure and ground state.", "The gap in r²SCAN is typically 20 to 30% too narrow, by our tests."], "caution": "The crystal's structure or ground state is in some doubt; see the notes after the results.", "values": {"mean_surface_energy_J_per_m2": 0.64, "ionisation_energy_eV": [6.28, 5.26], "electron_affinity_eV": [3.57, 2.55], "ionisation_energy_hse06_eV": [6.63, 5.59], "electron_affinity_hse06_eV": [3.32, 2.28], "mean_tensile_surface_stress_averaged_over_directions_N_per_m": 0.5, "outer_atoms_move_out_from_slab_middle_A": [{"Al": -0.44}, {"S": -0.18}]}, "structure": {"cell": {"a": 10.277, "c": 6.118}, "sites": [["La", "6c", 0.1377, 0.3752, 0], ["Zn", "2a", 0, 0, 0.0635], ["Al", "2b", "1/3", "2/3", 0.4189], ["S", "2b", "1/3", "2/3", 0.7827], ["S", "6c", 0.0927, 0.2486, 0.5334], ["S", "6c", 0.1037, 0.5831, 0.2723]], "relaxed_in": "r²SCAN", "starting_structure": "a calculated one from the Materials Project", "slab": {"atoms": 72, "thickness_A": 18.4, "surface_cell": {"a": 10.28, "b": 10.28, "gamma": 120.0}}}, "ground_state": {"method": "r²SCAN", "program": "dft", "energy_above_hull_meV_per_atom": 7, "magnetic_order": "none"}, "notes_on_the_results": {"notes": ["The remaining notes are on the crystal's structure and ground state.", "The crystal's relaxation moved far from the starting structure."]}, "run_times": {"this_property": ["The learned potential PET-OMat, first guess at the structure, which DFT may not use (24 atoms): 9 s on 4 vCPUs (Intel Xeon).", "The learned potential PET-OMat, screening and relaxations of candidate slabs, 4 runs (at most 128 atoms): from 87 s (1 face) to 9.4 min (13 faces) on 16 vCPUs, summing to 15 min.", "r²SCAN single point, 11 runs: from 12 s (48 atoms, 4 k-points, cell with vacuum) to 8.2 min (120 atoms, 25 k-points, cell with vacuum) on 16 vCPUs (AMD EPYC), summing to 16 min.", "r²SCAN single point, 2 runs: 41 s (48 atoms, 2 k-points, cell with vacuum) and 44 s (24 atoms, 40 k-points) on 4 vCPUs (AMD EPYC).", "r²SCAN single point, 4 runs: from 20 s (24 atoms, 16 k-points) to 3.7 min (48 atoms, 8 k-points, cell with vacuum) on 4 vCPUs, summing to 5.0 min.", "r²SCAN relaxation in a fixed cell (48 atoms, 6 k-points, cell with vacuum, 5 steps): 29 s on 16 vCPUs (AMD EPYC).", "r²SCAN relaxation in a fixed cell, 5 runs (cell with vacuum): from 25 s (48 atoms, 3 k-points, 5 steps) to 46 s (72 atoms, 6 k-points, 6 steps) on 16 vCPUs (AMD EPYC), summing to 2.7 min.", "r²SCAN single point with band energies, 3 runs (72 atoms, cell with vacuum): from 48 s (4 k-points, bands at 6 k-points) to 2.6 min (8 k-points, bands at 14 k-points) on 16 vCPUs (AMD EPYC), summing to 5.4 min.", "r²SCAN single point with band energies, 2 runs (24 atoms, bands at 1 k-point): 16 s (16 k-points) and 27 s (36 k-points) on 4 vCPUs (AMD EPYC).", "HSE06 single point with band energies (24 atoms, 36 k-points, bands at 4 k-points): 46 s on 32 vCPUs (AMD EPYC).", "HSE06 single point, 3 runs (48 atoms, cell with vacuum): from 58 s (2 k-points) to 73 s (4 k-points) on 16 vCPUs (AMD EPYC), summing to 3.3 min.", "Together these used 12 vCPU-hours.", "These runs were for 4 cuts of its faces together."]}}